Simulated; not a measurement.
{"formula": "Mn4Ir7Ge6", "space_group": "Im-3m", "property": "electric field gradients and quadrupole couplings", "method": {"name": "r²SCAN", "program": "dft", "known_error": "These runs use the DFT code's usual PAW data, as the ground state did."}, "notes": ["The gradients are for atoms at rest. Vzz is the tensor's principal value of largest size. A coupling is the size of eQVzz/h, for the isotope's tabulated quadrupole moment Q (Stone, IAEA, INDC(NDS)-0833, 2021). A site's number counts its element's sites in the structure's order.", "Spin–orbit coupling is left out, which can move the gradients at and beside Ir. In our tests it moved some heavy elements' by next to nothing, and Bi's in Bi₂Se₃ by over half.", "The gradients are those of the magnetic state, whose order, uneven filling of the orbitals or slight distortion can give a site a gradient or an asymmetry that the structure's symmetry forbids. Where it makes a site's atoms differ, the largest is given. An NQR line leaves out the hyperfine field of that order, which would split it.", "The remaining notes are on the crystal's structure and ground state.", "r²SCAN can give a metal moments that are too large, or that the real one lacks, and can choose the wrong order."], "caution": "Some of these results are doubtful; see the notes after them.", "values": {"sites": {"Mn": {"Vzz_1e21_V_per_m2": 7.28, "asymmetry": 0.0, "isotope": "55Mn", "quadrupole_coupling_size_MHz": 58.1, "highest_NQR_line_MHz": 17.4}, "Ir1": {"Vzz_1e21_V_per_m2": 0.0}, "Ir2": {"Vzz_1e21_V_per_m2": 1.56, "asymmetry": 0.0, "Vzz_axis": "along ⟨100⟩", "isotope": "191Ir", "quadrupole_coupling_size_MHz": 30.7, "highest_NQR_line_MHz": 15.3}, "Ge": {"Vzz_1e21_V_per_m2": -8.54, "asymmetry": 0.0, "isotope": "73Ge", "quadrupole_coupling_size_MHz": 40.5, "highest_NQR_line_MHz": 6.74}}}, "structure": {"cell": {"a": 8.036}, "sites": [["Mn", "8c", 0.25, 0.25, 0.25], ["Ir", "2a", 0, 0, 0], ["Ir", "12d", 0.25, 0, 0.5], ["Ge", "12e", 0.3068, 0, 0]], "relaxed_in": "r²SCAN", "starting_structure": "a calculated one from the Materials Project"}, "ground_state": {"method": "r²SCAN", "program": "dft", "energy_above_hull_meV_per_atom": 43, "magnetic_order": "ferromagnetic", "kind_of_order_is_decided_in_this_method": false}, "notes_on_the_results": {"notes": ["By Löwdin's projections in the DFT code, Ir2's d orbitals hold 8.12 electrons, and dxy + dx²−y² − (dxz + dyz)/2 − dz² is +0.18, with z along the axis of Vzz. These counts move charge from anions to cations, so they compare only between sites with like neighbours, and to about 0.03 electron. A positive imbalance makes Vzz more positive, but uneven p orbitals, which aren't counted, often outweigh it.", "The gradient at Ir2 is less sure than the known error says.", "At Mn and Ge, a coarser mesh of k-points may change the gradient by up to a quarter, or by 0.04 × 10²¹ V/m² where it is small.", "The remaining notes are on the crystal's structure and ground state.", "The magnetic order is undecided, since the lowest states are too close to rank with confidence."]}, "run_times": {"this_property": ["r²SCAN single point with electric field gradients (17 atoms, 9×9×9 k-mesh, spin-polarised): 3.6 min on 4 vCPUs (Intel Xeon).", "r²SCAN single point with electric field gradients on a coarser k-mesh as a check (17 atoms, 7×7×7 k-mesh, spin-polarised): 42 s on 4 vCPUs (Intel Xeon).", "r²SCAN single point (17 atoms, 7×7×7 k-mesh, spin-polarised): 17 s on 16 vCPUs (AMD EPYC).", "Together these used 22 vCPU-minutes."]}}